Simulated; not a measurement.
{"material": "amorphous SiO₂/largely crystalline HfO₂ with an oxide layer of Ra, at 3.6×10¹⁴ cations/cm²", "family": "thinner and thicker dipole layers between amorphous silica and largely crystalline hafnia", "design": {"dopant": "Ra", "codopant": null, "share": 50, "cations": 4}, "added_cations_1e14_per_cm2": {"Ra": 3.63}, "method": "Learned potentials made this structure. NEP89 quenched the two films, and PET-MAD relaxed them, and then, with every mass set to 25 u, melted the middle of the stack at 5000 K, held it at 3200 K for 4.5 ps, cooled it to 1400 K in 9 ps and then to 100 K, and relaxed it. r²SCAN at 500 eV (PAW, Γ point, dipole correction) then relaxed it for up to 12 steps, towards 0.12 eV/Å. Atoms tagged 0 stayed where the potentials put them, and those tagged 2 moved as one body. The undoped stacks' and crystalline oxides' values were calculated beforehand in the DFT code, with the same PAW files. A threshold shift is the vacuum step of a blank, which is the same stack with a layer of HfO₂, less this stack's. The blank's layer has as many cations as this one. What HSE06 adds to the blank is taken from a blank with eight. No cell was tested for whether bonds still join the silica to the hafnia.", "check_against_measurements": "At this dose the method failed its check. With La, Al and Y, mean shifts from the blank were 0.165 V off, where predicting no shift gives 0.166, though the three came out in the measured order. From the stack with no layer, which wasn't the check's zero, they were 0.05 V off. The measured values were interpolated or scaled from other doses, and the other elements and quantities are unchecked at this one. No measured shift was compared for Ra.", "limits": "There is no silicon channel, gate metal or fixed charge, and the layer was put at the interface by hand. The potentials have no explicit long-range electrostatics. PET-MAD's energies favour large dipoles more than r²SCAN's do, so it probably exaggerates differences between layers. The slab's free faces can set its gap. The melt's height is fixed by an assumed volume for each oxide, which the added thickness mostly repeats.", "note": "This is one small glass. Its step scatters from glass to glass by 0.6 to 1.2 V, depending on the layer, so only the mean of many is a prediction. A state's shares are as the DFT code divides it among the atoms, and another division would give other shares.", "zero_of_the_shifts": "The blank only adds HfO₂ to HfO₂, which should shift nothing, yet its vacuum step lies 0.21 ± 0.05 V from that of the stack with no layer, for an unknown cause. So the zero of these shifts is unsure by about that much, and those from the blank were mostly more negative than the measured ones.", "threshold_shift_of_all_cells_V": {"mean": -0.875, "standard_error": 0.082, "cells": 128, "mean_from_the_stack_with_no_layer": -0.662}, "r2SCAN": {"vacuum_step_hafnia_less_silica_eV": -0.721, "slab_gap_eV": 4.111, "highest_filled_state_shares": {"O": 0.93, "Si": 0.0, "Hf": 0.06, "Ra": 0.01}, "lowest_empty_state_shares": {"O": 0.61, "Si": 0.04, "Hf": 0.24, "Ra": 0.1}, "threshold_shift_V": -0.917, "largest_force_left_eV_per_angstrom": 0.591, "dopants": {"Ra": {"effective_coordination_number": 6.06, "oxygen_bond_angstrom": 2.821, "share_of_its_oxygens_on_Si": 0.17, "share_of_its_oxygens_on_Hf": 0.96}}, "Si_O_Si_bridges": 46, "oxygens_on_one_Si": 5, "O_O_bonds": 0}, "HSE06_on_that_structure": {"vacuum_step_hafnia_less_silica_eV": -0.79, "slab_gap_eV": 5.043}, "structure_from_the_learned_potentials": {"cell_angstrom": [10.5, 10.5, 28.0], "elements": "O O Si O Si O Si O O O O Si O Si O O Si O O O O O O Si O O O O Si O O O Si Si Si O O Si O O Si O Si O O Si Si O O Si O Si Si O Si Si O O O O O O O O O O O Si O O Si Si O O Hf Hf O O O Hf Hf O O O O Hf Hf O Hf O Hf Hf O O O O O O O Hf Hf O O O O O O O O O Hf Hf O O O Hf Hf O O Hf O Hf O O O O Hf O Hf Hf O Hf Hf O O O O O Hf O Hf O O O Ra Ra O O O Ra Ra O", "tags": "00001100111011010101000000110000100001011011001110101111010001100100101011122122111212212221211121221111211112211212122221222111222112221212122111111111", "positions_angstrom": [[2.664, 7.051, 7.314], [5.564, 3.476, 7.785], [6.219, 0.589, 6.815], [2.446, 10.055, 8.725], [4.58, 3.669, 11.639], [7.581, 7.779, 12.325], [6.163, 3.412, 6.284], [1.375, 8.033, 5.281], [6.116, 10.224, 12.551], [6.495, 6.395, 9.816], [10.254, 7.114, 12.076], [8.824, 4.387, 7.102], [5.064, 5.251, 11.827], [5.325, 0.884, 11.614], [7.292, 1.156, 7.927], [1.704, 5.696, 11.29], [5.41, 6.345, 5.791], [3.973, 6.882, 9.765], [6.736, 7.254, 5.482], [0.457, 10.256, 10.003], [0.376, 8.959, 7.532], [8.032, 5.595, 7.782], [9.531, 3.603, 8.343], [0.558, 3.048, 8.365], [3.46, 4.846, 8.363], [6.916, 9.828, 6.08], [5.34, 2.389, 12.361], [6.136, 0.915, 10.23], [0.179, 8.973, 5.934], [4.008, 6.889, 5.097], [3.392, 2.081, 8.385], [5.607, 4.732, 5.467], [1.495, 4.039, 11.38], [7.649, 8.38, 6.272], [3.836, 6.4, 8.241], [9.908, 4.815, 5.962], [5.872, 1.86, 5.818], [8.964, 7.93, 11.488], [5.21, 6.528, 7.39], [1.194, 7.799, 9.762], [9.546, 0.245, 10.807], [7.77, 8.082, 7.883], [5.206, 6.544, 10.777], [8.846, 7.227, 10.018], [9.162, 8.438, 5.635], [3.307, 0.58, 7.763], [7.773, 6.805, 8.867], [8.394, 9.962, 9.711], [0.104, 1.037, 11.92], [0.934, 4.253, 5.856], [2.997, 3.581, 11.93], [4.21, 3.451, 8.649], [7.576, 0.836, 9.486], [3.807, 0.457, 11.318], [1.085, 9.191, 8.931], [6.195, 8.572, 12.651], [0.987, 2.714, 5.235], [4.826, 3.401, 10.104], [1.383, 4.032, 7.386], [1.86, 5.415, 5.223], [4.829, 0.07, 7.511], [1.143, 3.312, 9.918], [8.708, 1.661, 10.376], [2.594, 0.757, 6.308], [7.766, 3.491, 6.303], [0.613, 3.646, 12.662], [0.278, 0.039, 5.427], [2.464, 6.873, 5.694], [9.325, 9.47, 11.866], [0.528, 1.597, 7.616], [1.206, 7.257, 11.314], [1.073, 1.298, 6.086], [10.171, 0.1, 14.695], [1.922, 0.58, 18.255], [8.467, 3.881, 16.013], [2.458, 8.724, 22.482], [0.988, 8.728, 21.089], [3.148, 8.574, 17.97], [8.959, 8.736, 20.882], [2.46, 1.723, 22.482], [1.398, 9.036, 18.792], [10.207, 10.263, 19.305], [2.602, 3.086, 17.964], [1.313, 10.476, 22.903], [1.117, 2.464, 15.677], [2.459, 5.221, 22.48], [10.376, 3.474, 21.367], [9.994, 5.016, 16.476], [7.713, 5.226, 22.466], [3.757, 6.973, 22.852], [5.122, 6.975, 21.377], [3.804, 1.459, 18.54], [3.756, 10.474, 22.857], [5.936, 8.23, 14.191], [3.438, 6.823, 14.849], [7.562, 4.142, 17.882], [8.959, 1.725, 20.884], [4.862, 3.276, 19.181], [0.991, 5.223, 21.084], [5.12, 10.475, 21.379], [3.477, 4.815, 18.606], [0.133, 7.282, 19.33], [5.121, 0.076, 19.379], [6.935, 5.354, 15.678], [3.705, 8.729, 20.896], [1.733, 5.611, 18.058], [8.401, 6.737, 18.22], [0.001, 3.532, 19.07], [9.245, 2.164, 17.004], [6.234, 8.726, 21.083], [5.123, 3.474, 21.376], [10.276, 5.441, 18.434], [5.914, 7.691, 16.763], [6.237, 1.723, 21.09], [1.949, 8.486, 12.129], [10.378, 6.975, 21.365], [5.109, 8.922, 18.195], [9.01, 6.978, 22.835], [6.566, 10.473, 22.901], [7.712, 8.726, 22.468], [8.962, 5.227, 20.881], [8.968, 8.663, 18.668], [1.312, 3.475, 22.903], [9.008, 10.478, 22.845], [3.709, 1.722, 20.896], [0.11, 8.792, 17.319], [1.939, 10.494, 11.773], [4.644, 5.333, 17.105], [7.714, 1.724, 22.472], [10.374, 10.478, 21.369], [3.757, 3.47, 22.852], [0.695, 2.174, 17.6], [0.176, 1.798, 13.896], [6.237, 5.226, 21.082], [6.567, 3.478, 22.897], [1.315, 6.972, 22.898], [5.372, 6.99, 19.184], [9.007, 3.476, 22.838], [5.297, 6.634, 15.249], [3.708, 5.221, 20.896], [6.595, 5.879, 17.847], [0.99, 1.726, 21.087], [6.568, 6.977, 22.896], [8.875, 2.73, 14.434], [1.692, 4.987, 14.805], [2.099, 9.344, 15.291], [4.551, 0.365, 17.067], [7.348, 9.546, 18.018], [2.071, 0.748, 13.525], [7.47, 1.714, 18.787], [7.804, 10.471, 15.116], [5.127, 7.883, 11.678]]}, "structure_after_r2SCAN": {"cell_angstrom": [10.5, 10.5, 28.0], "elements": "O O Si O Si O Si O O O O Si O Si O O Si O O O O O O Si O O O O Si O O O Si Si Si O O Si O O Si O Si O O Si Si O O Si O Si Si O Si Si O O O O O O O O O O O Si O O Si Si O O Hf Hf O O O Hf Hf O O O O Hf Hf O Hf O Hf Hf O O O O O O O Hf Hf O O O O O O O O O Hf Hf O O O Hf Hf O O Hf O Hf O O O O Hf O Hf Hf O Hf Hf O O O O O Hf O Hf O O O Ra Ra O O O Ra Ra O", "tags": "00001100111011010101000000110000100001011011001110101111010001100100101011122122111212212221211121221111211112211212122221222111222112221212122111111111", "positions_angstrom": [[2.664, 7.051, 7.314], [5.564, 3.476, 7.785], [6.219, 0.589, 6.815], [2.446, 10.055, 8.725], [4.519, 3.766, 11.65], [7.673, 7.988, 12.252], [6.163, 3.412, 6.284], [1.375, 8.033, 5.281], [6.092, 10.373, 12.451], [6.51, 6.411, 9.811], [10.249, 7.027, 12.097], [8.824, 4.387, 7.102], [5.07, 5.33, 11.84], [5.195, 0.996, 11.596], [7.292, 1.156, 7.927], [1.651, 5.663, 11.157], [5.41, 6.345, 5.791], [3.987, 6.916, 9.752], [6.736, 7.254, 5.482], [0.318, 10.426, 9.765], [0.376, 8.959, 7.532], [8.032, 5.595, 7.782], [9.531, 3.603, 8.343], [0.558, 3.048, 8.365], [3.46, 4.846, 8.363], [6.916, 9.828, 6.08], [5.27, 2.48, 12.366], [5.956, 1.07, 10.17], [0.179, 8.973, 5.934], [4.008, 6.889, 5.097], [3.392, 2.081, 8.385], [5.607, 4.732, 5.467], [1.419, 4.028, 11.423], [7.649, 8.38, 6.272], [3.836, 6.4, 8.241], [9.908, 4.815, 5.962], [5.872, 1.86, 5.818], [9.057, 7.92, 11.43], [5.21, 6.528, 7.39], [1.13, 7.887, 9.79], [9.485, 0.272, 10.725], [7.77, 8.082, 7.883], [5.222, 6.599, 10.764], [8.889, 7.185, 9.985], [9.162, 8.438, 5.635], [3.307, 0.58, 7.763], [7.788, 6.798, 8.863], [8.109, 9.964, 9.956], [-0.006, 1.092, 11.836], [0.934, 4.253, 5.856], [2.954, 3.644, 11.965], [4.21, 3.451, 8.649], [7.439, 0.889, 9.527], [3.659, 0.546, 11.456], [1.051, 9.256, 8.929], [6.272, 8.743, 12.545], [0.987, 2.714, 5.235], [4.786, 3.495, 10.117], [1.383, 4.032, 7.386], [1.86, 5.415, 5.223], [4.829, 0.07, 7.511], [1.125, 3.284, 9.926], [8.648, 1.694, 10.274], [2.594, 0.757, 6.308], [7.766, 3.491, 6.303], [0.553, 3.62, 12.706], [0.278, 0.039, 5.427], [2.464, 6.873, 5.694], [9.709, 9.376, 11.66], [0.528, 1.597, 7.616], [1.193, 7.211, 11.299], [1.073, 1.298, 6.086], [9.471, -0.008, 14.455], [1.388, 0.365, 18.115], [8.064, 3.724, 15.872], [1.862, 8.49, 22.417], [0.392, 8.493, 21.023], [2.644, 8.499, 17.736], [8.362, 8.502, 20.816], [1.864, 1.488, 22.416], [0.862, 8.879, 18.622], [9.646, 10.011, 19.206], [1.959, 2.934, 17.949], [0.716, 10.242, 22.837], [0.601, 2.178, 15.66], [1.863, 4.986, 22.414], [9.78, 3.24, 21.301], [9.586, 4.81, 16.39], [7.117, 4.992, 22.401], [3.161, 6.739, 22.786], [4.526, 6.741, 21.311], [3.312, 1.365, 18.428], [3.16, 10.24, 22.792], [5.987, 8.431, 14.097], [3.384, 6.517, 14.412], [6.935, 3.872, 17.58], [8.363, 1.491, 20.819], [4.27, 3.089, 19.205], [0.395, 4.989, 21.018], [4.524, 10.241, 21.313], [2.873, 4.606, 18.659], [-0.471, 7.074, 19.269], [4.38, -0.243, 19.256], [6.47, 5.265, 15.473], [3.109, 8.495, 20.831], [1.2, 5.491, 18.033], [7.805, 6.453, 18.114], [-0.589, 3.345, 19.006], [8.706, 1.993, 16.88], [5.638, 8.492, 21.017], [4.527, 3.24, 21.31], [9.734, 5.245, 18.339], [5.226, 7.418, 16.615], [5.64, 1.489, 21.024], [1.957, 8.409, 12.125], [9.782, 6.741, 21.299], [4.592, 8.489, 18.264], [8.413, 6.744, 22.769], [5.97, 10.239, 22.835], [7.115, 8.492, 22.402], [8.366, 4.993, 20.816], [8.4, 8.37, 18.588], [0.716, 3.241, 22.837], [8.412, 10.244, 22.779], [3.112, 1.488, 20.83], [-0.464, 8.514, 17.211], [1.77, 10.443, 11.838], [4.043, 4.938, 17.163], [7.118, 1.49, 22.407], [9.778, 10.244, 21.304], [3.16, 3.236, 22.786], [0.139, 1.936, 17.569], [-0.276, 1.652, 13.86], [5.64, 4.992, 21.016], [5.971, 3.244, 22.832], [0.719, 6.738, 22.832], [4.768, 6.691, 19.117], [8.411, 3.242, 22.772], [5.203, 6.737, 14.786], [3.112, 4.987, 20.83], [5.96, 5.573, 17.559], [0.394, 1.492, 21.022], [5.972, 6.743, 22.83], [8.453, 2.654, 14.253], [1.906, 4.45, 15.191], [1.056, 8.7, 14.94], [4.494, 1.094, 16.965], [6.697, 9.187, 18.02], [1.674, 0.415, 13.645], [6.799, 1.487, 18.653], [7.038, 10.75, 15.255], [5.207, 7.955, 11.641]]}, "run_times": ["melt and quench of 2 cells with the learned potential PET-MAD, 64 runs (152 atoms): 1,861 to 4,522 s each on 4 vCPUs (AMD EPYC, Intel Xeon).", "r²SCAN relaxation, 128 runs (152 atoms): 225 to 1,373 s each on 16 vCPUs (AMD EPYC, Intel Xeon).", "HSE06 single point, 4 runs (152 atoms): 377 to 443 s each on 16 vCPUs (AMD EPYC)."]}